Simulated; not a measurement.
{"formula": "Hg3Te2Cl2", "space_group": "I2_13", "property": "second-order optical susceptibility", "method": {"name": "r²SCAN perturbation theory to third order, for the electrons at low frequency with the ions held, on the structure from r²SCAN+rVV10", "program": "The DFT code, with our own scripts for the figures over directions", "known_error": "In our tests on 17 crystals with gaps over 1.5 eV in r²SCAN, a main entry was typically 15% from the one measured with infrared light and at worst 3 times it, in NaNO₂, and small entries were far rougher."}, "notes": ["The response has local fields but no excitons, and keeps r²SCAN's own gap, which is about 2.1 eV on its k-mesh, though a mesh can miss the band edges.", "d is half of χ⁽²⁾, in Voigt's notation with x, y and z along a, b and c. Symmetry, and Kleinman's at low frequency, gives the entries that aren't listed, and all change sign in the inverted crystal.", "A powder's d is Kurtz and Perry's root mean square over orientations, which ignores phase matching. The largest d is a size, without its sign.", "Miller's ratio is the powder's d over the cube of the mean linear susceptibility.", "A direction in square brackets is a lattice vector's.", "The tests that give the known error had no compound of Hg.", "The values leave out spin–orbit coupling.", "The remaining notes are on the crystal's structure and ground state.", "The gap in r²SCAN+rVV10 is typically 20 to 30% too narrow, by our tests."], "values": {"powder_d_pm_per_V": 2.1, "largest_d_with_pump_and_harmonic_polarised_alike_pm_per_V": 2.87, "light_polarised_for_that_d": "along [111]", "d_pm_per_V": {"d14": -2.48}, "refractive_index": 2.613, "miller_ratio_pm_per_V": 0.011}, "measured": ["Measured: refractive index 2.68 (at 700 nm, measured dispersion)."], "structure": {"cell": {"a": 9.312}, "sites": [["Hg", "12b", 0.3129, 0, 0.25], ["Te", "8a", 0.2861, 0.2861, 0.2861], ["Cl", "8a", 0.0272, 0.0272, 0.0272]], "relaxed_in": "r²SCAN+rVV10", "starting_structure": "a measured one from the Crystallography Open Database"}, "ground_state": {"method": "r²SCAN+rVV10", "program": "dft", "energy_above_hull_meV_per_atom": 0, "magnetic_order": "none"}, "notes_on_the_results": {"notes": ["The remaining notes are on the crystal's structure and ground state.", "An estimate puts this formula's other structure higher. It rests on a stored DFT result in the DFT code's r²SCAN, shifted by a fit to the scale of the DFT code's r²SCAN+rVV10. Only the shift depends on a structure that a learned potential relaxed."]}, "run_times": {"this_property": ["r²SCAN DFPT Raman tensors and χ⁽²⁾ with their ground state (14 atoms, 3×3×3 k-mesh, 7×7×7 k-mesh for the density and further k-points of its own for the field's response): 6.6 min on 16 vCPUs (Intel Xeon)."]}}